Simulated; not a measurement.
{"formula": "La2Au3Zn2", "space_group": "Cmcm", "property": "relaxed structure and formation energy", "method": {"name": "r²SCAN", "program": "our DFT code", "known_error": "On alloys and other crystals with few anions or none in our tests, it missed measured formation enthalpies by 0.05 eV per atom and volumes by 1.5% on average. Its competing phases and elements may have used any of our builds. Put on one zero, their energies agreed within 0.13 meV per atom in nine of ten, but about one magnetic run in fifty ended in another state."}, "notes": ["A learned potential took the relaxation's first steps, and DFT finished it. No distortion of lower symmetry was looked for, except any that an order of spins or orbitals brings, so the crystal may be unstable against one.", "The values with spin–orbit coupling rest on a further run, with no atom moved. All the others leave it out. In our tests on six compounds, our DFT code and VASP differed by 0.01 eV per atom on average in the coupling's effect on the formation energy.", "The hull is built from a list of measured and predicted phases of these elements, in the same method. Most of those were relaxed by a learned potential and then loosely by DFT, which in a few left the potential's cell as it was.", "In our tests the cohesive energies of 22 transition metals missed by 0.4 eV per atom on average, and a compound carries its elements' errors in proportion.", "The states at the Fermi level are averaged over about 0.1 eV.", "A label such as La1 counts that element's sites, in the structure's order.", "The formation energy is relative to double hcp La, fcc Au and hcp Zn.", "Our list of phases has no other structure of this formula, so none was compared."], "structure": {"cell": {"a": 4.242, "b": 19.84, "c": 7.513}, "sites": [["La", "4c", 0, 0.0589, 0.25], ["La", "4c", 0, 0.8415, 0.25], ["Au", "4c", 0, 0.2249, 0.25], ["Au", "8f", 0, 0.4345, 0.0588], ["Zn", "8f", 0, 0.3091, 0.5639]], "relaxed_in": "r²SCAN", "before_relaxation": {"source": "a calculated one from the Alexandria database", "space_group": "Cmcm", "cell": {"a": 4.251, "b": 19.996, "c": 7.6}, "sites": [["La", "4c", 0, 0.0582, 0.25], ["La", "4c", 0, 0.8416, 0.25], ["Au", "4c", 0, 0.2254, 0.25], ["Au", "8f", 0, 0.4347, 0.0595], ["Zn", "8f", 0, 0.3093, 0.5618]]}}, "values": {"formation_energy_eV_per_atom": -0.722, "energy_above_hull_meV_per_atom": 15, "cohesive_energy_eV_per_atom": 3.73, "band_gap_eV": 0.0, "states_at_fermi_level_per_eV_per_atom": 0.6, "unenhanced_sommerfeld_coefficient_mJ_per_K2_per_mol_of_atoms": 1.41, "density_g_per_cm3": 10.5, "volume_Å3_per_atom": 22.58, "magnetic_order": "none", "formation_energy_with_spin_orbit_eV_per_atom": -0.746, "band_gap_with_spin_orbit_eV": 0.0, "states_at_fermi_level_with_spin_orbit_per_eV_per_atom": 0.6, "dimensions_of_bonding": 3, "is_polar": false, "nearest_neighbours_Å": {"Au–Zn": 2.63, "La–Au": 3.14}, "neighbours": {"La1": "9 Au (4 at 3.15, 1 at 3.29 and 4 at 3.56 Å) and 4 Zn at 3.65 Å", "La2": "6 Au (2 at 3.14 and 4 at 3.16 Å) and 6 Zn (4 at 3.24 and 2 at 3.30 Å)", "Au1": "6 Zn (4 at 2.63 and 2 at 2.89 Å) and 3 La (2 at 3.14 and 1 at 3.29 Å)", "Au2": "1 Zn at 2.65 Å, 2 Au at 2.75 and 2.87 Å and 6 La (2 at 3.15, 2 at 3.16 and 2 at 3.56 Å)", "Zn": "4 Au (2 at 2.63, 1 at 2.65 and 1 at 2.89 Å), 1 Zn at 2.80 Å and 5 La (2 at 3.24, 1 at 3.30 and 2 at 3.65 Å) [2 more Zn at 3.31 Å]"}, "lowest_mixture_of_other_formulas": [{"formula": "La3Au5Zn6", "space_group": "Immm", "share_of_atoms": 0.4, "formation_energy_eV_per_atom": -0.622, "structure_is_by_analogy": true}, {"formula": "La2Au3Zn", "space_group": "Fmmm", "share_of_atoms": 0.343, "formation_energy_eV_per_atom": -0.825, "structure_is_from": "OQMD"}, {"formula": "La3Au4Zn2", "space_group": "C2/m", "share_of_atoms": 0.257, "formation_energy_eV_per_atom": -0.798, "structure_is_from": "OQMD"}], "energy_above_that_mixture_meV_per_atom": 15}, "notes_on_the_results": {"notes": ["The relaxed crystal is itself among the listed phases, one from Alexandria.", "No lower state came from starting with parallel or opposed spins."]}, "run_times": {"relaxation_and_ground_state": ["The learned potential PET-MAD, first guess at the structure, which DFT may not use (14 atoms): 10 s on 4 vCPUs (AMD EPYC).", "Our DFT code, r²SCAN single point, 3 runs (14 atoms): from 19 s (135 k-points, light settings) to 25 s (36 k-points, spin-polarised) on 4 vCPUs (AMD EPYC), summing to 65 s.", "Our DFT code, r²SCAN single point, 9 runs: from 8 s (14 atoms, 135 k-points, spin-polarised, light settings) to 36 s (28 atoms, 60 k-points, spin-polarised, light settings) on 16 vCPUs (AMD EPYC), summing to 2.8 min.", "Our DFT code, r²SCAN relaxation (14 atoms, 120 k-points, 5 steps): 17 s on 16 vCPUs (AMD EPYC).", "Our DFT code, r²SCAN single point with band energies (14 atoms, 162 k-points, bands at 152 k-points): 20 s on 16 vCPUs (AMD EPYC).", "Our DFT code, r²SCAN single point with density of states (14 atoms, 80 k-points, 640-point k-mesh for the density of states): 16 s on 16 vCPUs (AMD EPYC).", "Our DFT code, r²SCAN+SOC single point with density of states (14 atoms, 80 k-points, 640-point k-mesh for the density of states): 69 s on 16 vCPUs (AMD EPYC).", "Together these used 82 vCPU-minutes."]}}